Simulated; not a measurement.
{"formula": "CrRu5Si4", "space_group": "P4/mmm", "property": "altermagnetism and spin splitting", "method": {"name": "r²SCAN", "program": "dft", "known_error": "Its classing of a given order agreed with a second analysis for all 137 antiferromagnets in our tests, so it is as sure as the calculated order and structure."}, "notes": ["In the calculated order, spins are opposed in all of the Cr–Cr pairs at 2.91 Å and in none at 4.11 Å. The real crystal's pattern can be another.", "The remaining notes are on the crystal's structure and ground state.", "r²SCAN puts the magnetic metals Cr, Fe and Co too low in energy beside many of their compounds, so one that has been made can seem unstable, most of all where that element is among its competing phases.", "r²SCAN can give a metal moments that are too large, or that the real one lacks, and can choose the wrong order."], "structure": {"cell": {"a": 2.905, "c": 14.9}, "sites": [["Cr", "1a", 0, 0, 0], ["Ru", "1d", 0.5, 0.5, 0.5], ["Ru", "2h", 0.5, 0.5, 0.1131], ["Ru", "2h", 0.5, 0.5, 0.3056], ["Si", "2g", 0, 0, 0.2025], ["Si", "2g", 0, 0, 0.4013]], "relaxed_in": "r²SCAN", "starting_structure": "a calculated one from the Alexandria database"}, "values": {"is_altermagnet": false, "largest_spin_moment_within_a_sphere_μB": 2.74}, "ground_state": {"method": "r²SCAN", "program": "dft", "energy_above_hull_meV_per_atom": 58, "magnetic_order": "antiferromagnetic"}, "notes_on_the_results": {"notes": ["It isn't an altermagnet, since a translation takes one spin's atoms to the other's, which makes the two spins' bands the same at every k-point. None of the orders that were searched is one."]}}